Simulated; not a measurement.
{"film": "amorphous InGaZnO₄ of low density (4.75 g/cm³)", "defect": "one added O", "series": "Added O atoms in amorphous InGaZnO₄ of low density (4.75 g/cm³), from site to site", "method": "Plane-wave PAW DFT in our DFT code, at the one k-point (¼, ¼, ¼) and at the film's own fixed lattice. r²SCAN found the structures, with the middle of a smooth cutoff at 330 eV in the searches and then at 540 eV. HSE06, DD-PBE0 and HISS are single points at those structures, at 510 eV. DD-PBE0 has 1/ε∞ = 0.337 of exact exchange, by the film's calculated ε∞, and HISS is a double range-separated hybrid. An even number of electrons was relaxed without spin, and then tested for a lower magnetic state in r²SCAN, but in the hybrids only at a peroxide's saddles with a narrow gap. \"HSE06, relaxed\" is no single point, but has each structure converged again in HSE06. At each charge DFT relaxed starting structures about the site. Where a first round of those gave a form of the wanted sort, with an even number of electrons, a learned potential proposed more. The lowest form of that sort was taken, which needn't be the lowest in the cell. Where hops were searched, it then settled, step by step, into any lower minimum that it reaches with its charge kept, either over less than 0.2 eV or, if that minimum is no hop away, by a way no higher than its lowest hop. The film wasn't annealed about it. At −2 the added O is an oxide ion like the rest, and is taken to be the one that is left over when all O are matched to the perfect film's sites by the least movement. At 0 two O are bonded, as a peroxide. The first starts lay within about 3.5 Å of the chosen O, and were followed wherever they relaxed to. The charge −1, which has one hole within 4.2 Å of the added O, was searched from their forms. A single hole counts as trapped if two atoms have at least 0.45 of its spin in r²SCAN, by Hirshfeld's moments. r²SCAN tends to spread a hole, and to distort the film too little about it. It may find none where a hybrid would, and the hybrids' single points may bind one too weakly. That, or a missed form, would make the correlation energy U too low. So a hole was also relaxed in HSE06 directly, with the metals pushed back from one O near the defect, and the spin set there. It began from r²SCAN's lowest minimum, or from the form with no hole, and r²SCAN's starts may include its result. In \"HSE06, relaxed\", levels and comparisons between sites take the lower of the two forms, unless that hole went over 4.2 Å away. Where it's over 0.1 eV the lower, those comparisons leave out the other methods' values that involve this charge, as a film's means always do. They leave out those values in every method where HSE06's hole didn't stay at the defect, and r²SCAN's lies over 0.2 eV above one that spread or went elsewhere. A formation energy has the Fermi level at the same method's conduction edge, counts O from ½O₂ at rest, and has Kumagai and Oba's correction for a charge's images. A level (q/q′) is the Fermi level at which those charges' lowest forms tie. Unless they say otherwise, levels are counted from the same method's conduction edge in the perfect cell, with its atoms at rest, so a positive one is in the band. The valence edge is that cell's highest filled level, and a level under it means that the holes would rather be in the band. Two charges' forms may lie at different places, and what is calculated from both then includes the energy of that move. The edges are from a 2×2×2 mesh through Γ. Electrons that spread over more than a quarter of the atoms are the band's, and give no value. Atoms' charges and spins, lengths and harmonic wavenumbers are r²SCAN's, the last with all but the defect's own atoms held. A free energy adds the ideal gases, those atoms' modes and an O₂'s spin states, less the chosen O's three modes for each O of the film that those atoms include or replace, and no other change in the film's vibrations or edges. To see whether the glass itself had relaxed, each of r²SCAN's forms was undone and relaxed, which can miss a gain. A form one hop away wasn't, and may include one. It's the end of a hop that was recorded, and others may end lower. In, Ga and Zn count as bonded to O, F or N within 2.65, 2.35 and 2.5 Å, and to Cl within 0.35 more. Two anions are bonded within 2.1 Å, or 2.3 with Cl. A metal's count of O leaves out an added O₂. Its bond to O is broken or made if it passes that length by 0.15 Å on both sides. Coordinates are in Å from the middle of the defect's anions, or from the O that has most of a lone hole, as are a form's distances to the chosen site and to other forms. The film's change leaves out any atom that is added or taken out, with its bonds.", "film's_making": "The film is modelled by 8 cubic, periodic and stoichiometric cells of 168 atoms, with no surface and no hydrogen of their own. A learned potential cooled each from a melt, at 10 K/ps from 1,900 to 700 K, in a swollen box that it then released, which left it less dense, with wider voids. r²SCAN relaxed the cells to zero pressure, though a cube keeps a shear stress of about 1 GPa, and aged them: it put a vacancy (neutral, and +2) or a proton at each O, or a hydride beside each metal atom, relaxed, undid that and relaxed again, and kept any form that was over 0.04 eV lower with no O–O or metal–metal bond. A wider search can still find lower ones. A sputtered or ALD film isn't made so, and its structure may differ.", "known_errors": "At 30 sites of ten such defects in three compositions, r²SCAN's search was repeated with up to twice the starts and other random shakes. Of their 55 forms, 51 kept their energy within 0.05 eV. The other four differed by 0.3 to 0.5 eV (20 to 35% of r²SCAN's mean gap), two each way, so a search can miss a lower form. In cells four times as large, relaxed again in r²SCAN at the lower cutoff and with no new search, 55 formation energies moved by 0.13 eV, and 39 levels by 0.12 (root mean squares; both about 9% of that gap). Those of charged added O, of two holes and of two trapped electrons moved by up to 0.5. At the same structures, 16 r²SCAN levels differed in VASP by 0.04 eV, and 47 formation energies by 0.08 (root mean squares; 3 and 6% of that gap). From each method's conduction edge, 27 two-electron levels of added O, and of N, F or Cl in an O's place, lay on average 0.60 eV higher in r²SCAN than in the RPA with G₀W₀'s edge, and 0.42 higher in HSE06 (20 and 14% of G₀W₀'s gap). DD-PBE0's and HISS's differed from the RPA's by 2 and 4% of it (root mean squares).", "lab_check": "No energy or level of this defect in an amorphous film was compared with a measurement, so those and their trends with composition are unchecked. We found no sound measured energy of a peroxide of In, Ga or Zn. In crystals, the enthalpies of making Li₂O₂, SrO₂ and BaO₂ from their metals' oxides and O₂ were compared with measured ones, at 298 K and with r²SCAN's harmonic modes. HSE06's were too high by 0.29 eV for each added O (a root mean square; 49% of their size), which misses our bar of 0.2 eV, DD-PBE0's by 49%, HISS's by 41% and r²SCAN's by 27%. HSE06's changes between metals were off by 17% of the measured changes, within our bar of 50%. HSE06's gap of amorphous InGaZnO₄ is 21% under measured ones, and DD-PBE0's and HISS's are 8 to 9% over.", "cell": {"atoms": "In24 Ga24 Zn24 O96", "side_Å": 13.98, "film's_density_g/cm³": 4.75}, "site": "cell 8, site 141, an O that was chosen at random, apart from its cell's others", "cell's_gap_eV": {"r²SCAN": 1.48, "HSE06": 2.58, "DD-PBE0": 4.12, "HISS": 3.45, "HSE06, relaxed": 2.63}, "calculated_static_permittivity_in_the_correction": 8.0, "charges": [{"charge": "0", "starting_structures": "51", "it_is": "a peroxide ion", "bonds": ["O–O at 1.484 Å"], "its_anions": [{"atom": "O", "its_metals_(and_how_many_O_each_has)": "Ga at 1.84 Å (4 O)", "Bader_charge_e": -0.66}, {"atom": "O", "its_metals_(and_how_many_O_each_has)": "Zn at 1.90 Å (3 O), In at 2.18 Å (5 O)", "Bader_charge_e": -0.72}], "from_the_chosen_site_Å": 3.74, "film's_change": {"furthest_move": "O by 0.52 Å", "move_over_0.5_Å": "1 O", "bonds_broken": "1 Ga–O"}, "atoms_within_3.5_Å_xyz": "O -0.66 0.32 0.14; O 0.66 -0.32 -0.14; Ga -1.61 -0.85 1.18; Zn 1.52 0.95 -1.26; In 0.98 -2.37 0.52; O -1.09 -2.54 0.53; O -1.24 -1.00 3.00; O 0.90 1.98 -2.68", "its_own_atoms'_wavenumbers_cm⁻¹": [904, 588, 538, 245, 124, 115], "highest_filled_Kohn–Sham_level,_where_it's_over_the_valence_edge_and_lies_at_the_defect,_from_the_conduction_edge_eV": {"r²SCAN": -1.31}, "formation_energy_eV": {"r²SCAN": 0.64, "HSE06": 0.71, "DD-PBE0": 0.66, "HISS": 0.55, "HSE06, relaxed": 0.71}, "to_add_for_a_free_energy_eV": {"against": "0.2 bar of O₂"}}, {"charge": "−1", "starting_structures": "8, of which 6 spread the hole over many atoms", "its_anions": [{"atom": "O", "its_metals_(and_how_many_O_each_has)": "Ga at 1.86 Å (5 O), Zn at 1.93 Å (4 O), In at 2.12 Å (5 O), In at 2.35 Å (6 O)", "Bader_charge_e": -1.31}], "atoms_with_at_least_0.1_of_the_hole's_spin": [{"atom": "O", "its_metals_(and_how_many_O_each_has)": "Zn at 2.01 Å (4 O), Ga at 2.11 Å (5 O), Zn at 2.13 Å (4 O)", "Bader_charge_e": -0.87, "spin": 0.71, "is_the_defect's_own_atom": false}, {"atom": "O", "its_metals_(and_how_many_O_each_has)": "Ga at 1.85 Å (4 O), Ga at 1.88 Å (4 O), Zn at 1.95 Å (4 O)", "Bader_charge_e": -1.26, "spin": 0.12, "from_the_first_Å": 2.59, "is_the_defect's_own_atom": false}], "from_the_chosen_site_Å": 4.62, "film's_change": {"furthest_move": "O by 0.52 Å", "move_over_0.5_Å": "1 O and 1 Zn", "bonds_broken": "1 Zn–O", "bonds_made": "1 Zn–O"}, "atoms_within_3.5_Å_xyz": "O 0.00 0.00 0.00; Ga 1.75 -0.20 -0.59; Zn -0.33 -1.01 1.61; In -1.54 1.45 -0.15; In -0.93 -1.56 -1.49; O -1.73 0.73 1.82; O 1.13 -1.05 -2.14; O 2.10 -1.32 0.97; O -1.24 -2.31 0.49; O -1.87 0.40 -1.89; O 2.04 1.61 -0.78; O -0.60 3.29 -0.04", "formation_energy_eV": {"r²SCAN": -0.03, "HSE06": 0.19, "DD-PBE0": -0.47, "HISS": -0.21, "HSE06, relaxed": 0.14}, "of_which_the_images'_correction_in_r²SCAN_eV": 0.19, "the_hole_as_it_relaxed_in_HSE06_directly,_with_that_method's_lengths_and_spins": {"its_anions": [{"atom": "O", "its_metals_(and_how_many_O_each_has)": "Ga at 1.85 Å (5 O), Zn at 1.93 Å (4 O), In at 2.12 Å (5 O), In at 2.36 Å (6 O)"}], "atoms_with_at_least_0.1_of_the_hole's_spin": [{"atom": "O", "its_metals_(and_how_many_O_each_has)": "Zn at 2.03 Å (4 O), Ga at 2.11 Å (5 O), Zn at 2.29 Å (4 O)", "spin": 0.83, "is_the_defect's_own_atom": false}], "from_the_chosen_site_Å": 4.62, "from_the_other_charges'_forms_Å": {"0": 5.9, "−2": 0.1}, "film's_change": {"furthest_move": "Zn by 0.64 Å", "move_over_0.5_Å": "1 Zn and 1 O", "bonds_broken": "1 Zn–O", "bonds_made": "1 Zn–O"}, "formation_energy_eV": {"HSE06, relaxed": 0.14}}}, {"charge": "−2", "starting_structures": "39", "it_is": "an oxide ion", "its_anions": [{"atom": "O", "its_metals_(and_how_many_O_each_has)": "Ga at 1.88 Å (5 O), Zn at 1.94 Å (5 O), In at 2.11 Å (5 O), In at 2.28 Å (6 O)", "Bader_charge_e": -1.3}], "from_the_chosen_site_Å": 4.71, "film's_change": {"furthest_move": "O by 0.45 Å", "bonds_broken": "1 Zn–O", "bonds_made": "1 Zn–O"}, "atoms_within_3.5_Å_xyz": "O 0.00 0.00 0.00; Ga 1.77 -0.15 -0.62; Zn -0.10 -1.05 1.63; In -1.48 1.50 -0.10; In -0.93 -1.52 -1.42; O 2.04 -1.24 1.06; O 1.10 -1.04 -2.14; O -1.20 -2.29 0.57; O -1.67 0.84 1.88; O -1.88 0.47 -1.84; O 1.97 1.69 -0.69; O -0.57 3.35 0.06", "its_own_atoms'_wavenumbers_cm⁻¹": [633, 530, 365], "formation_energy_eV": {"r²SCAN": -1.03, "HSE06": -1.14, "DD-PBE0": -2.38, "HISS": -1.82, "HSE06, relaxed": -1.21}, "of_which_the_images'_correction_in_r²SCAN_eV": 0.67, "to_add_for_a_free_energy_eV": {"against": "0.2 bar of O₂", "100 °C": 0.41, "250 °C": 0.56}}], "between_the_charges'_forms_in_r²SCAN_Å": {"0 and −1": 5.9, "0 and −2": 6.0, "−1 and −2": 0.1}, "levels_from_the_conduction_edge_eV": {"(0/−2)": {"r²SCAN": -0.84, "HSE06": -0.93, "DD-PBE0": -1.52, "HISS": -1.18, "HSE06, relaxed": -0.96}, "(0/−1)": {"r²SCAN": -0.67, "HSE06": -0.52, "DD-PBE0": -1.12, "HISS": -0.76, "HSE06, relaxed": -0.57}, "(−1/−2)": {"r²SCAN": -1.0, "HSE06": -1.33, "DD-PBE0": -1.91, "HISS": -1.61, "HSE06, relaxed": -1.34}}, "those_levels_over_the_valence_edge_eV": {"(0/−2)": {"r²SCAN": 0.64, "HSE06": 1.66, "DD-PBE0": 2.6, "HISS": 2.27, "HSE06, relaxed": 1.67}, "(0/−1)": {"r²SCAN": 0.81, "HSE06": 2.06, "DD-PBE0": 3.0, "HISS": 2.69, "HSE06, relaxed": 2.06}, "(−1/−2)": {"r²SCAN": 0.48, "HSE06": 1.26, "DD-PBE0": 2.21, "HISS": 1.84, "HSE06, relaxed": 1.28}}, "correlation_energy_U,_the_second_electron's_level_less_the_first's_eV": {"r²SCAN": -0.32, "HSE06": -0.81, "DD-PBE0": -0.79, "HISS": -0.85, "HSE06, relaxed": -0.77}, "stablest_of_these_charges_at_the_conduction_edge,_before_any_hop": {"r²SCAN": "−2", "HSE06": "−2", "DD-PBE0": "−2", "HISS": "−2", "HSE06, relaxed": "−2"}, "those_methods_agree_on_it": true, "note_on_the_runs": "A run of rough relaxations has up to four, with the time of all and the steps of the longest.", "run_times": ["rough r²SCAN relaxations of a search, in our DFT code, 35 runs (168 to 169 atoms): 209 to 2,916 s each on 4 vCPUs (AMD EPYC, Intel Xeon).", "relaxations with a learned potential, and not DFT, 2 runs (169 atoms): 6 to 8 s each on one shared H100.", "r²SCAN relaxation and single point, in our DFT code, 4 runs (168 to 169 atoms): 263 to 980 s each on 8 vCPUs (AMD EPYC, Intel Xeon).", "single points in HSE06, DD-PBE0, HISS, with the search for lower states, in our DFT code, 3 runs (169 atoms): 49 to 113 s each on one H100.", "HSE06 relaxation and single point, in our DFT code, 4 runs (169 atoms): 33 to 97 s each on one H100.", "r²SCAN force constants by finite differences, in our DFT code, 3 runs (168 to 169 atoms): 245 to 1,244 s each on 8 vCPUs (AMD EPYC, Intel Xeon).", "the molecule O₂ in each method, in our DFT code (2 atoms): 75 s on one H200.", "rough r²SCAN relaxations of a search, in our DFT code (168 atoms): 61 s on 8 vCPUs (AMD EPYC).", "single points in HSE06, DD-PBE0, HISS, with the search for lower states, in our DFT code (168 atoms): 52 s on one H200.", "HSE06 relaxation and single point, in our DFT code (168 atoms): 23 s on one H200.", "single points in r²SCAN, HSE06, DD-PBE0, HISS, with the search for lower states, in our DFT code (168 atoms): 151 s on one H200.", "single points in HSE06, with the search for lower states, in our DFT code (168 atoms): 49 s on one H200."]}